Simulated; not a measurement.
{"series": "Al(CH3CH(CH2)CH3)2* + NiCl2* → Al(CH3CH(CH2)CH3)2Cl* + NiCl* (CH3CH(CH2)CH3 is isobutyl, C4H9), on the clean faces of conductors", "what_changes": "the face", "about": "These values are gathered from the members' own records, and the series may have further members that aren't given here. A pair of members is compared in the methods that have both. The methods disagree on it if two put it in opposite orders, each by more than any stated margin, and it's otherwise too close to tell if one is within that margin. Signs are counted likewise. A percentage is null where the mean size is within the margin. Agreement between methods doesn't show that they're right.", "quantities": [{"quantity": "the reaction's energy, in eV", "methods_and_checks": ["Plane-wave PAW DFT. rev-vdW-DF2 made the structures and vibrations, from starts that learned potentials proposed, and r²SCAN+rVV10, optB88-vdW and RPBE are single points on those structures. optB88-vdW is close kin to rev-vdW-DF2, so their agreement shows little, and RPBE has no dispersion, so it binds large fragments too weakly. A star marks what is adsorbed. Each fragment is alone in its cell on a clean face, where a film that grows is crowded and rough. Energies are electronic, with no zero-point energy unless they say so. Against 9 binding energies of H, O and small molecules on Ru, Rh and Ir, derived from measurements, the mean absolute error was 0.33 eV (29% of the mean size) in rev-vdW-DF2, 0.49 (43%) in r²SCAN+rVV10, 0.33 (29%) in optB88-vdW and 0.29 (25%) in RPBE. In rev-vdW-DF2, all of them were too strong. RPBE's error is mostly that of NH₃ and two alkanes, which it binds too weakly or not at all. In rev-vdW-DF2, 7 differences between them of over 0.2 eV (0.61 on average) were 25% off, and 100% had the right sign. So rev-vdW-DF2 missed our pass mark (0.2 eV and 25%, with differences under 50% off and 85% right in sign). Trends between faces are barely tested. No measured case had a halogen, a precursor or a large ligand, or was on Mo or a compound. In all 26 whole reactions that were checked against tabulated enthalpies (of metal halides, carbonyls and RuO₄), all four methods put the way from the gaseous precursor to the film too far uphill, by a mean 1.6 to 1.9 eV a molecule (47% to 57% of the mean size). Their spread doesn't show this error, and how it's shared among the steps is unknown."], "members": [{"member": "NiAl(100)", "rev-vdW-DF2": 0.07, "r²SCAN+rVV10": 0.19, "optB88-vdW": -0.03, "RPBE": 0.15}, {"member": "NiAl(110)", "rev-vdW-DF2": -0.04, "r²SCAN+rVV10": 0.04, "optB88-vdW": -0.1, "RPBE": 0.07}, {"member": "Ni₂Al₃(10-11)", "rev-vdW-DF2": -0.07, "r²SCAN+rVV10": 0.11, "optB88-vdW": -0.16, "RPBE": 0.05}], "agreement": {"margin": 0.05, "all methods but RPBE": {"on_each_member's_sign": {"agree": 0, "disagree": 1, "too_close_to_tell": 2}, "on_each_pair's_order": {"agree": 2, "disagree": 1}}, "all methods": {"on_each_member's_sign": {"agree": 0, "disagree": 2, "too_close_to_tell": 1}, "on_each_pair's_order": {"agree": 2, "disagree": 1}}, "r²SCAN+rVV10 against rev-vdW-DF2": {"on_each_member's_sign": {"agree": 1, "disagree": 1, "too_close_to_tell": 1}, "on_each_pair's_order": {"agree": 2, "disagree": 0, "too_close_to_tell": 1}, "mean_difference": 0.127, "mean_absolute_difference_as_percent_of_the_mean_size": 211.1, "mean_absolute_difference_in_changes_between_members_as_percent_of_their_mean_size": 71.4}, "optB88-vdW against rev-vdW-DF2": {"on_each_member's_sign": {"agree": 1, "disagree": 0, "too_close_to_tell": 2}, "on_each_pair's_order": {"agree": 2, "disagree": 0, "too_close_to_tell": 1}, "mean_difference": -0.0833, "mean_absolute_difference_as_percent_of_the_mean_size": 138.9, "mean_absolute_difference_in_changes_between_members_as_percent_of_their_mean_size": 28.6}, "RPBE against rev-vdW-DF2": {"on_each_member's_sign": {"agree": 1, "disagree": 0, "too_close_to_tell": 2}, "on_each_pair's_order": {"agree": 2, "disagree": 0, "too_close_to_tell": 1}, "mean_difference": 0.103, "mean_absolute_difference_as_percent_of_the_mean_size": 172.2, "mean_absolute_difference_in_changes_between_members_as_percent_of_their_mean_size": 28.6}}}, {"quantity": "the barrier, as the rise from the reactants to the highest of them, the top and the products, in eV", "methods_and_checks": ["Plane-wave PAW DFT. rev-vdW-DF2 made the structures and vibrations, from starts that learned potentials proposed, and r²SCAN+rVV10, optB88-vdW and RPBE are single points on those structures. optB88-vdW is close kin to rev-vdW-DF2, so their agreement shows little, and RPBE has no dispersion, so it binds large fragments too weakly. A star marks what is adsorbed. Each fragment is alone in its cell on a clean face, where a film that grows is crowded and rough. Energies are electronic, with no zero-point energy unless they say so. Against 15 barriers of small molecules on Ru, Rh, Ir and NiAl, derived from measurements (three are those of functionals that match molecular beams, one of them RPBE), the mean absolute error was 0.41 eV (46% of the mean size) in rev-vdW-DF2, 0.50 (55%) in r²SCAN+rVV10, 0.35 (39%) in optB88-vdW and 0.16 (18%) in RPBE. On average rev-vdW-DF2 put the 7 from the gas 0.56 eV (77%) too low, the 5 splittings on the surface 0.29 eV (31%) too low and the 3 recombinations 0.28 eV (22%) too high. In rev-vdW-DF2, 29 differences between them of over 0.2 eV (0.87 on average) were 58% off, and 86% had the right sign. So rev-vdW-DF2 missed our pass mark (0.2 eV and 25%, with differences under 50% off and 85% right in sign). RPBE met it. Trends between faces are barely tested. No measured case had a halogen, a precursor or a large ligand, or was on Mo or a silicide. In all 26 whole reactions that were checked against tabulated enthalpies (of metal halides, carbonyls and RuO₄), all four methods put the way from the gaseous precursor to the film too far uphill, by a mean 1.6 to 1.9 eV a molecule (47% to 57% of the mean size). Their spread doesn't show this error, and how it's shared among the steps is unknown."], "members": [{"member": "NiAl(100)", "rev-vdW-DF2": 0.58, "r²SCAN+rVV10": 0.68, "optB88-vdW": 0.55, "RPBE": 0.59}, {"member": "NiAl(110)", "note": "On a rigid slab the saddle has no imaginary mode, so its lowest one is left out of the rates.", "r²SCAN+rVV10": 0.38, "optB88-vdW": 0.4, "RPBE": 0.59}, {"member": "Ni₂Al₃(10-11)", "r²SCAN+rVV10": 1.12, "optB88-vdW": 0.84, "RPBE": 0.75}]}]}